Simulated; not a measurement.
{"formula": "Sr5InGa4", "space_group": "P4/mmm", "property": "a calculation that gave no result", "of": {"calculation": "a calculation of field gradients", "settings": {"element": "Ga", "spin_orbit": false}}, "method": {"name": "a calculation of field gradients, for the crystal as relaxed in r²SCAN", "program": "dft"}, "caution": "The crystal's structure or ground state is in some doubt; see the notes after the results.", "structure": {"cell": {"a": 3.921, "c": 19.713}, "sites": [["Sr", "1a", 0, 0, 0], ["Sr", "2g", 0, 0, 0.1965], ["Sr", "2g", 0, 0, 0.392], ["In", "1d", 0.5, 0.5, 0.5], ["Ga", "2h", 0.5, 0.5, 0.0986], ["Ga", "2h", 0.5, 0.5, 0.2945]], "relaxed_in": "r²SCAN", "starting_structure": "a calculated one from the Alexandria database"}, "ground_state": {"method": "r²SCAN", "program": "dft", "energy_above_hull_meV_per_atom": 92, "magnetic_order": "antiferromagnetic"}, "notes_on_the_results": {"notes": ["The electrons settled in another state when they were calculated again.", "The remaining notes are on the crystal's structure and ground state.", "Only some starts reach its moments, and DFT often gives such a metal moments that the real one lacks, so this one's may not be real."]}, "run_times": {"this_calculation": ["r²SCAN single point with electric field gradients, 2 runs (20 atoms, 324 k-points, spin-polarised): 5.0 to 5.8 min each on 16 vCPUs (AMD EPYC)."]}}